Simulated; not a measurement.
{"formula": "MgCr2O2(PO4)2", "space_group": "Fddd", "property": "electric field gradients and quadrupole couplings", "method": {"name": "r²SCAN+U (U = 1 eV on Cr)", "program": "dft", "known_error": "In our tests on 74 crystals, none a known magnet or with a U, 83 quadrupole couplings lay typically 10% from the measured ones, but small ones can be far off, and in four salts with nearly degenerate d orbitals Fe's Mössbauer splittings were mostly 1.6 to 3 times too large."}, "notes": ["The gradients are for atoms at rest. Vzz is the tensor's principal value of largest size. A coupling is the size of eQVzz/h, for the isotope's tabulated quadrupole moment Q (Stone, IAEA, INDC(NDS)-0833, 2021). A site's number counts its element's sites in the structure's order.", "The gradients are those of the magnetic state, whose order, uneven filling of the orbitals or slight distortion can give a site a gradient or an asymmetry that the structure's symmetry forbids. Where it makes a site's atoms differ, the largest is given. An NQR line leaves out the hyperfine field of that order, which would split it.", "The remaining notes are on the crystal's structure and ground state.", "r²SCAN+U can choose the wrong magnetic order, or give one to a crystal that really has none."], "caution": "Some of these results are doubtful; see the notes after them.", "values": {"sites": {"Mg": {"Vzz_1e21_V_per_m2": 2.28, "asymmetry": 0.17, "Vzz_axis": "along c", "isotope": "25Mg", "quadrupole_coupling_size_MHz": 11.0, "highest_NQR_line_MHz": 3.27}, "Cr": {"Vzz_1e21_V_per_m2": -11.0, "asymmetry": 0.27, "isotope": "53Cr", "quadrupole_coupling_size_MHz": 39.8, "highest_NQR_line_MHz": 20.2}, "P": {"Vzz_1e21_V_per_m2": 0.78, "asymmetry": 0.69}, "O1": {"Vzz_1e21_V_per_m2": 0.49, "asymmetry": 0.65, "isotope": "17O", "quadrupole_coupling_size_MHz": 0.302, "highest_NQR_line_MHz": 0.085}, "O2": {"Vzz_1e21_V_per_m2": 9.42, "asymmetry": 0.42, "isotope": "17O", "quadrupole_coupling_size_MHz": 5.83, "highest_NQR_line_MHz": 1.69}, "O3": {"Vzz_1e21_V_per_m2": -8.99, "asymmetry": 0.87, "isotope": "17O", "quadrupole_coupling_size_MHz": 5.57, "highest_NQR_line_MHz": 1.5}}}, "structure": {"origin_choice": 2, "cell": {"a": 7.047, "b": 11.063, "c": 15.775}, "sites": [["Mg", "8a", 0.125, 0.125, 0.125], ["Cr", "16d", 0.5, 0.5, 0.5], ["P", "16g", 0.125, 0.125, 0.3334], ["O", "16g", 0.125, 0.125, 0.5432], ["O", "32h", 0.0469, 0.3647, 0.5251], ["O", "32h", 0.098, 0.0124, 0.8595]], "relaxed_in": "r²SCAN+U (U = 1 eV on Cr)", "starting_structure": "a calculated one from the Materials Project"}, "ground_state": {"method": "r²SCAN+U", "program": "dft", "energy_above_hull_meV_per_atom": 83, "magnetic_order": "ferromagnetic", "kind_of_order_is_decided_in_this_method": false}, "notes_on_the_results": {"notes": ["At Cr, P, O1, O2 and O3, a coarser mesh of k-points may change the gradient by up to a quarter, or by 0.04 × 10²¹ V/m² where it is small.", "Where the asymmetry is near 1, Vzz's sign and axis say little.", "The remaining notes are on the crystal's structure and ground state.", "The search of magnetic orders also led to another form, with space group Fdd2 and 10.32 Å³ per atom, which is 4 meV per atom lower.", "Another structure of this formula, one from the Materials Project in space group P1, lies 47 meV per atom below the crystal.", "The magnetic order is undecided, since the lowest states are too close to rank with confidence.", "The electrons with a U may settle in several states, and this is the lowest that a search found in this cell.", "The ground state's Fermi level lies about 1.2 eV below a gap of about 0.6 eV, with 4 holes between them for every 30 atoms.", "The crystal comes out as a metal with its U, which suits insulators: a U favours moments, and an order of charges or orbitals that would open a gap can be missed."]}, "run_times": {"this_property": ["r²SCAN+U single point with electric field gradients, 2 runs (30 atoms, spin-polarised): 27 s (192 k-points) and 1.7 min (384 k-points) on 16 vCPUs."]}}